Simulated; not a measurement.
{"formula": "CsSrCl3", "space_group": "P4/mbm", "property": "band gap under pressure", "method": {"name": "r²SCAN+rVV10, from cells of slightly less and more volume with the shape and atoms relaxed, at 0 K", "program": "dft", "known_error": "In our tests of r²SCAN on nine mostly stiff crystals without moments, the gap's dE/d ln V was on average 1.0 eV from the measured one and its dE/dP 7 meV per GPa, though a soft crystal's error per GPa can be many times that."}, "notes": ["The remaining notes are on the crystal's structure and ground state.", "The gap of a halide in r²SCAN+rVV10 is typically 25 to 35% too narrow, by our tests."], "values": {"gap_slope_with_pressure_meV_per_GPa": 148, "gap_slope_with_log_volume_eV": -3.47, "least_direct_gap_slope_with_log_volume_eV": -2.28, "hydrostatic_bulk_modulus_GPa": 23.5}, "structure": {"cell": {"a": 7.775, "c": 5.727}, "sites": [["Cs", "2c", 0, 0.5, 0.5], ["Sr", "2a", 0, 0, 0], ["Cl", "2b", 0, 0, 0.5], ["Cl", "4g", 0.1861, 0.6861, 0]], "relaxed_in": "r²SCAN+rVV10", "starting_structure": "a calculated one from the Materials Cloud three-dimensional crystals database, as copied in the data set Massive Atomic Diversity"}, "ground_state": {"method": "r²SCAN+rVV10", "program": "dft", "energy_above_hull_meV_per_atom": 21, "band_gap_eV": 5.89, "magnetic_order": "none"}, "notes_on_the_results": {"notes": ["With 2% less and more volume (steps of 0.02 in ln V), and the shape and atoms relaxed, the pressure changes by +0.49 and −0.45 GPa, which is a bulk modulus of 23.5 GPa. Each 1% of volume changes a by 0.41% and c by 0.19%.", "The r²SCAN+rVV10 gap changes by +70 meV when squeezed and by −69 meV when stretched, so dE/d ln V is −3.47 eV and dE/dP is 148.0 meV per GPa.", "The least direct gap changes by +45 meV when squeezed and by −47 meV when stretched, so its dE/d ln V is −2.28 eV and its dE/dP is 97.3 meV per GPa."]}, "run_times": {"this_property": ["r²SCAN+rVV10 relaxation in a fixed cell, 5 runs (10 atoms, 175 k-points): from 5 s (1 step) to 12 s (3 steps) on 16 vCPUs (AMD EPYC), summing to 43 s.", "r²SCAN+rVV10 single point with band energies, 3 runs (10 atoms): from 11 s (24 k-points, bands at 22 k-points) to 13 s (36 k-points, bands at 31 k-points) on 4 vCPUs (AMD EPYC), summing to 36 s.", "Together these used 14 vCPU-minutes."]}}